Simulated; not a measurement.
{"material": "P4/nmm LaOBr(001) on Im-3m W(100)", "what": "A dielectric film's permittivity, and the inverse capacitance of its ideal interface, calculated in r²SCAN+rVV10", "check_against_measurements": "The interface capacitance from this method failed its check against measurements, so it is only an ideal, abrupt interface's and shouldn't be taken for a real device's. On six measured capacitors it did worse than guessing, being about 60 m²/F too low for two of amorphous Al₂O₃, for which sapphire stood in, and from 7 too low to 9 too high for the others. The permittivities were far better than guessing, but also missed the bars that were set beforehand: the static one through a few crystals with soft modes, and the electronic one narrowly.", "cell": {"method": "Both lattices are from r²SCAN+rVV10 in VASP, and the electrode is strained to fit the film. This is the pair's smallest fit, whose faces needn't be those that would grow. The learned potential PET-MAD, with D3's dispersion, relaxed 32 placings and chose the endings and how the two lie. r²SCAN+rVV10 in our DFT code then relaxed the stack to 0.01 eV/Å, within any symmetry that it nearly had, and with the electrode's last 3 Å held where that potential left it. The DFT runs have no spin. It wasn't searched for unstable modes, and nothing tests whether the two would react.", "film": {"bulk_lattice_lengths_A": [4.143, 4.143, 7.401], "atoms": 150, "thickness_between_outer_atoms_A": 35.2, "plane_at_the_interface_before_relaxing": "5 Br"}, "electrode": {"bulk_lattice_lengths_A": [3.159, 3.159, 3.159], "atoms": 56, "thickness_between_outer_atoms_A": 9.0, "plane_at_the_interface_before_relaxing": "8 W", "strain_in_the_plane": "+3.7% and +3.7%"}, "shortest_distance_across": "2.66 Å, from the electrode's W to the film's Br"}, "definitions": "The permittivity is along the film's normal. For a film of thickness t, 1/C per area is t/(ε ε₀) plus this one interface's inverse capacitance, and a capacitor's other interface adds its own. t counts from where the film would begin if all its atoms had the density of its middle, and each Å by which that plane is moved into the film adds 11.29/ε m²/F. A negative value only means that the film acts thinner than t. The added oxide thickness is the same quantity in Å of SiO₂. The electrode's imperfect screening is included. A small part of that, the Fermi level's rise within its bands, was worked out from its levels outside the program. Here t counts from 1.31 Å above the electrode's highest atom. Our DFT code's own output counts t from the input's dielectric_boundary, midway between the two sides, and lacks that small part, so it prints another value.", "with_relaxed_ions": {"method": "r²SCAN+rVV10, on 3×3 k-points with 0.15 eV of Gaussian smearing. A charged sheet over the film draws in 3×10¹² holes per cm², and the values come from a straight line through the potential's change in the film. The ions relax in its field, at 0 K, with the film free along its normal and in shear but clamped in its plane. Constant forces cancel those that the first relaxation left. Electrons were tried first, with frozen ions, and gave no value.", "program": "Our DFT code (PAW, 500 eV)", "known_error": "The permittivity was a median of 4% from measurements at room temperature, on 39 crystals, but four of the five measured above 30 came out 18 to 110% too high. The inverse capacitance failed its check, and in trials on about 40 stacks a thicker film, a tighter relaxation or an electrode's finer k-mesh moved it by up to 0.8 m²/F, but for one that then fell into another structure. Along one direction, this crystal's permittivity was 37% too high in a stack and 23% in the bulk.", "errors_from_the_lines_bend_and_any_leak_alone": {"permittivity": 0.04, "inverse_capacitance_m2_per_F": 0.06}, "static_permittivity": 11.1, "inverse_interface_capacitance_m2_per_F": -1.3, "added_oxide_thickness_A": -0.4}, "with_frozen_ions": {"method": "r²SCAN+rVV10, on 3×3 k-points with 0.15 eV of Gaussian smearing. A charged sheet over the film draws in 3×10¹² holes per cm², and the values come from a straight line through the potential's change in the film. The ions are frozen. Electrons were tried first, with frozen ions, and gave no value.", "program": "Our DFT code (PAW, 500 eV)", "known_error": "The permittivity was 5% too high on average, against 36 measured crystals. This inverse capacitance wasn't compared with measurements. A k-mesh twice as fine moved it by up to 0.3 m²/F on ten electrodes. VASP repeated it within 0.5 on five of the six stacks that had a value in both codes.", "errors_from_the_lines_bend_and_any_leak_alone": {"permittivity": 0.003, "inverse_capacitance_m2_per_F": 0.04}, "electronic_permittivity": 4.27, "inverse_interface_capacitance_m2_per_F": -2.9, "added_oxide_thickness_A": -1.0}, "bulk_crystal": {"method": "The dielectric response of the film's bulk crystal in r²SCAN+rVV10, along the film's normal, at 0 K and in a fixed cell", "program": "our DFT code", "known_error": "Against measurements, the electronic value was 5% too high on average (41 crystals). The static one was a median of 5% off (43), but up to 60% too high where a mode is soft, and over three times too high in rutile.", "pressure_at_this_lattice_GPa": 0.1, "static_permittivity": 11.1, "electronic_permittivity": 4.27}, "structure": {"about": "As relaxed above. The first 150 atoms are the film's.", "cell_in_the_plane_A": [[4.143, 8.287], [-8.287, 4.143]], "symbols": "Br La O O La Br Br La O O La Br Br La O O La Br Br La O O La Br Br La O O La Br Br La O O La Br Br La O O La Br Br La O O La Br Br La O O La Br Br La O O La Br Br La O O La Br Br La O O La Br Br La O O La Br Br La O O La Br Br La O O La Br Br La O O La Br Br La O O La Br Br La O O La Br Br La O O La Br Br La O O La Br Br La O O La Br Br La O O La Br Br La O O La Br Br La O O La Br Br La O O La Br W W W W W W W W W W W W W W W W W W W W W W W W W W W W W W W W W W W W W W W W W W W W W W W W W W W W W W W W", "positions_A": "-2.43 3.81 52.39; -4.50 5.88 50.81; -4.50 3.81 49.62; -2.43 5.88 49.62; -2.43 3.81 48.42; -4.50 5.88 46.93; -2.43 3.81 44.89; -4.50 5.88 43.40; -4.50 3.81 42.20; -2.43 5.88 42.20; -2.43 3.81 41.00; -4.50 5.88 39.51; -2.43 3.81 37.48; -4.50 5.88 35.99; -4.50 3.81 34.79; -2.43 5.88 34.79; -2.43 3.81 33.59; -4.50 5.88 32.10; -2.43 3.81 30.07; -4.50 5.88 28.58; -4.50 3.81 27.38; -2.43 5.88 27.38; -2.43 3.81 26.19; -4.50 5.88 24.70; -2.45 3.80 22.67; -4.50 5.88 21.17; -4.50 3.81 19.93; -2.45 5.87 19.99; -2.42 3.81 18.76; -4.50 5.88 17.24; -2.43 7.95 52.39; -4.50 10.02 50.81; -4.50 7.95 49.62; -2.43 10.02 49.62; -2.43 7.95 48.42; -4.50 10.02 46.93; -2.43 7.95 44.89; -4.50 10.02 43.40; -4.50 7.95 42.20; -2.43 10.02 42.20; -2.43 7.95 41.00; -4.50 10.02 39.51; -2.43 7.95 37.48; -4.50 10.02 35.99; -4.50 7.95 34.79; -2.43 10.02 34.79; -2.43 7.95 33.59; -4.50 10.02 32.10; -2.43 7.95 30.07; -4.50 10.03 28.58; -4.50 7.95 27.38; -2.43 10.02 27.38; -2.43 7.95 26.19; -4.50 10.03 24.70; -2.45 7.96 22.66; -4.50 10.03 21.16; -4.51 7.96 19.93; -2.43 10.03 19.94; -2.44 7.93 18.79; -4.51 10.27 17.23; -6.57 3.81 52.39; -0.36 1.74 50.81; -8.64 3.81 49.62; -6.57 5.88 49.62; -6.57 3.81 48.42; -0.36 1.74 46.93; -6.57 3.81 44.89; -0.36 1.74 43.40; -0.36 -0.34 42.20; -6.57 5.88 42.20; -6.57 3.81 41.00; -0.36 1.74 39.51; -6.57 3.81 37.48; -0.36 1.74 35.99; -0.36 -0.33 34.79; -6.57 5.88 34.79; -6.57 3.81 33.59; -0.36 1.74 32.10; -6.57 3.81 30.07; -0.36 1.74 28.58; -0.36 -0.33 27.38; -6.57 5.88 27.38; -6.57 3.81 26.19; -0.35 1.74 24.69; -6.56 3.80 22.66; -0.36 1.75 21.18; -8.64 3.83 20.01; -6.56 5.90 19.99; -6.57 3.83 18.79; -0.31 1.75 17.41; 1.72 3.81 52.39; -0.36 5.88 50.81; -0.36 3.81 49.62; 1.72 5.88 49.62; 1.72 3.81 48.42; -0.36 5.88 46.93; 1.72 3.81 44.89; -0.36 5.88 43.40; -0.36 3.81 42.20; 1.72 5.88 42.20; 1.72 3.81 41.00; -0.36 5.88 39.51; 1.71 3.81 37.48; -0.36 5.88 35.99; -0.36 3.81 34.79; 1.71 5.88 34.79; 1.71 3.81 33.59; -0.36 5.88 32.10; 1.71 3.81 30.07; -0.36 5.88 28.58; -0.36 3.81 27.38; 1.71 5.88 27.38; 1.71 3.81 26.19; -0.36 5.88 24.69; 1.73 3.82 22.67; -0.36 5.88 21.18; -0.36 3.81 20.00; 1.72 5.87 19.96; 1.70 3.81 18.76; -0.42 5.87 17.41; 1.72 7.95 52.39; -4.50 1.74 50.81; -0.36 7.95 49.62; -2.43 1.74 49.62; 1.72 7.95 48.42; -4.50 1.74 46.93; 1.72 7.95 44.89; -4.50 1.74 43.40; -0.36 7.95 42.20; -2.43 1.74 42.20; 1.72 7.95 41.00; -4.50 1.74 39.51; 1.71 7.95 37.48; -4.50 1.74 35.99; -0.36 7.95 34.79; -2.43 1.74 34.79; 1.71 7.95 33.59; -4.50 1.74 32.10; 1.71 7.95 30.07; -4.50 1.74 28.58; -0.36 7.95 27.38; -2.43 1.74 27.38; 1.71 7.95 26.19; -4.51 1.73 24.70; 1.71 7.95 22.66; -0.36 10.02 21.16; -0.37 7.94 20.01; -2.44 1.75 19.96; 1.71 7.95 18.78; -4.50 1.50 17.23; -3.98 4.33 6.00; -0.88 10.55 7.30; -3.99 4.33 8.93; -0.88 10.55 10.43; -3.99 4.35 11.96; -0.88 10.62 13.52; -3.10 11.35 14.92; -1.91 8.47 6.00; -2.95 6.40 7.30; -1.92 8.48 8.93; -2.95 6.40 10.43; -1.91 8.48 11.96; -2.92 6.42 13.55; -5.13 7.28 14.92; 1.20 9.51 6.00; 0.16 7.44 7.30; 1.19 9.51 8.93; 0.16 7.44 10.43; 1.18 9.49 11.97; 0.13 7.42 13.51; -1.77 8.71 14.92; 0.16 2.26 6.00; 3.26 8.48 7.30; 0.16 2.26 8.93; 3.26 8.48 10.43; 0.17 2.28 11.97; 3.29 8.49 13.51; 1.09 9.22 14.96; -0.88 5.37 6.00; -1.91 3.30 7.30; -0.88 5.37 8.93; -1.92 3.30 10.43; -0.90 5.35 11.97; -1.95 3.25 13.52; -3.88 4.49 14.92; 2.23 6.40 6.00; 1.19 4.33 7.30; 2.23 6.40 8.93; 1.19 4.33 10.43; 2.24 6.42 11.97; 1.22 4.38 13.52; -0.97 5.12 14.92; -2.95 11.58 6.00; -3.99 9.51 7.30; -2.95 11.58 8.93; -3.99 9.51 10.43; -2.95 11.58 11.96; -3.98 9.43 13.52; 2.33 6.69 14.96; -5.02 7.44 6.00; -6.06 5.37 7.30; -5.02 7.44 8.93; -6.06 5.37 10.43; -5.02 7.42 11.96; -6.09 5.35 13.55; 0.25 2.51 14.92"}, "run_times": ["structure search with the learned potential PET-MAD and D3 (206 atoms): 163 s on 16 vCPUs (AMD EPYC).", "r²SCAN+rVV10 relaxation of the stack in our DFT code (206 atoms): 3,002 s on 32 vCPUs (AMD EPYC).", "r²SCAN+rVV10 gating of the stack with frozen ions in our DFT code, 2 runs (206 atoms): 909 to 1,715 s each on 60 vCPUs (AMD EPYC, Intel Xeon).", "r²SCAN+rVV10 gating of the stack with relaxed ions in our DFT code (206 atoms): 6,943 s on 60 vCPUs (AMD EPYC).", "r²SCAN+rVV10 dielectric response of the bulk crystal in our DFT code (6 atoms): 66 s on 16 vCPUs (Intel Xeon)."]}